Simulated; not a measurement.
{"formula": "C2H4Cl2HgN4", "space_group": "P2_1/c", "property": "relaxed structure and formation energy", "method": {"name": "r²SCAN+rVV10", "program": "dft", "known_error": "On molecular and organic crystals with hydrogen in our tests, none with a Hubbard U, it put 14 formation energies 0.1 eV per atom below their measured enthalpies, and made volumes 5% too small, on average. Its competing phases and elements may have used any of our builds. Put on one zero, their energies agreed within 0.13 meV per atom in nine of ten, but about one magnetic run in fifty ended in another state."}, "notes": ["The values with spin–orbit coupling rest on a further run, with no atom moved. All the others leave it out.", "The hull is built from a list of measured and predicted phases of these elements, in the same method. Most of those were relaxed by a learned potential and then loosely by DFT, which in a few left the potential's cell as it was.", "The formation energy leaves out zero-point energy, which matters with so much hydrogen, and in our tests those of compounds rich in N–H bonds lay 0.06 to 0.19 eV per atom below their measured enthalpies.", "The cohesive energy is relative to free atoms, and not to free molecules.", "An organic compound can lie far above the hull and still keep, since its bonds change only over high barriers.", "The groups are judged by their atoms' distances, and leave out bonds to metals.", "A label such as C1 counts that element's sites, in the structure's order.", "Another structure of this formula may hold other molecules, as an isomer does, and then isn't a form of the same compound.", "In a crystal of molecules, the gap in r²SCAN+rVV10 was typically 35 to 45% narrower than by G₀W₀ in our tests."], "values": {"formation_energy_eV_per_atom": -0.178, "energy_above_hull_meV_per_atom": 272, "cohesive_energy_eV_per_atom": 3.82, "band_gap_eV": 3.61, "gap_is_direct": true, "least_direct_gap_eV": 3.61, "density_g_per_cm3": 3.37, "volume_Å3_per_atom": 13.49, "magnetic_order": "none", "formation_energy_with_spin_orbit_eV_per_atom": -0.177, "band_gap_with_spin_orbit_eV": 3.58, "least_direct_gap_with_spin_orbit_eV": 3.58, "covalent_groups_of_non_metals_per_formula_unit": {"C2H4N4": 1}, "dimensions_of_bonding": 0, "is_polar": false, "nearest_neighbours_Å": {"N–H": 1.04, "C–H": 1.09, "N–N": 1.29, "C–N": 1.33, "Hg–Cl": 2.36}, "neighbours": {"Hg": "4 Cl (2 at 2.36 to 2.37 and 2 at 2.93 to 3.02 Å) and 1 N at 2.58 Å [1 more Cl at 3.25 Å]", "C1": "3 H at 1.09 Å and 1 C at 1.47 Å", "C2": "2 N at 1.33 and 1.34 Å and 1 C at 1.47 Å", "N1": "1 C at 1.33 Å, 1 N at 1.35 Å (C–N–N 107°) and 1 Hg at 2.58 Å", "N2": "1 H at 1.04 Å, 1 N at 1.34 Å and 1 C at 1.34 Å (N–N–C 110°)", "N3 and N4": "2 N at 1.29 to 1.35 Å (106 to 111° apart)", "H1, H2 and H3": "1 C at 1.09 Å", "H4": "1 N at 1.04 Å, facing 1 N at 1.84 Å (N–H···N 160°)", "Cl1 and Cl2": "2 Hg (1 at 2.36 to 2.37 and 1 at 2.93 to 3.02 Å) (91 to 94° apart)"}, "shortest_distances_of_other_pairs_Å": {"Hg–Hg": 3.87}, "lowest_mixture_of_other_formulas": [{"formula": "NH4Cl", "space_group": "P-43m", "share_of_atoms": 0.462, "formation_energy_eV_per_atom": -0.706, "structure_is_from": "the Materials Project"}, {"formula": "N2", "space_group": "P4_2/mnm", "share_of_atoms": 0.231, "formation_energy_eV_per_atom": -0.047, "structure_is_from": "the Materials Project"}, {"formula": "HgCl", "space_group": "I4/mmm", "share_of_atoms": 0.154, "formation_energy_eV_per_atom": -0.738, "structure_is_from": "the Materials Project"}, {"formula": "C", "share_of_atoms": 0.154}], "energy_above_that_mixture_meV_per_atom": 272}, "measured": ["The calculation began from the structure of COD 1561062 (Liu et al., Journal of Solid State Chemistry, 2018, doi:10.1016/j.jssc.2018.04.016).", "Measured: volume 14.27 Å³/atom (298 K, diffraction)."], "structure": {"cell": {"a": 3.874, "b": 19.867, "c": 9.636, "beta": 108.92}, "sites": [["Hg", "4e", 0.1439, 0.059, 0.3576], ["C", "4e", 0.0131, 0.6297, 0.5505], ["C", "4e", 0.1201, 0.1771, 0.0731], ["N", "4e", 0.1261, 0.168, 0.2102], ["N", "4e", 0.2606, 0.2384, 0.0675], ["N", "4e", 0.2736, 0.2241, 0.2846], ["N", "4e", 0.3549, 0.2329, 0.7], ["H", "4e", 0.2226, 0.6529, 0.6427], ["H", "4e", 0.2083, 0.114, 0.9098], ["H", "4e", 0.1229, 0.585, 0.5146], ["H", "4e", 0.2943, 0.2384, 0.4761], ["Cl", "4e", 0.3232, 0.5967, 0.9571], ["Cl", "4e", 0.3913, 0.5137, 0.3108]], "relaxed_in": "r²SCAN+rVV10", "before_relaxation": {"source": "a measured one from the Crystallography Open Database", "space_group": "P2_1/c", "cell": {"a": 3.974, "b": 20.356, "c": 9.732, "beta": 109.53}, "sites": [["Hg", "4e", 0.1462, 0.0602, 0.3518], ["C", "4e", 0.0169, 0.6302, 0.5579], ["C", "4e", 0.1023, 0.1776, 0.0673], ["N", "4e", 0.1057, 0.1672, 0.1987], ["N", "4e", 0.2195, 0.2382, 0.0605], ["N", "4e", 0.2431, 0.2228, 0.2781], ["N", "4e", 0.3055, 0.2335, 0.6915], ["H", "4e", 0.1228, 0.654, 0.6471], ["H", "4e", 0.1852, 0.1058, 0.9367], ["H", "4e", 0.1891, 0.6004, 0.5433], ["H", "4e", 0.259, 0.249, 0.489], ["Cl", "4e", 0.3461, 0.5972, 0.966], ["Cl", "4e", 0.3675, 0.5136, 0.3073]]}}, "notes_on_the_results": {"notes": ["DFT reaches this structure both by itself and after a learned potential has taken the relaxation's first steps. No distortion of lower symmetry was looked for, except any that an order of spins or orbitals brings, so the crystal may be unstable against one.", "Its volume ends 5% smaller than in the measured structure from which it began. The calculation leaves out thermal and zero-point expansion.", "Through its 1 N and 4 Cl, Hg shares edges with 2 Hg. That count leaves out C.", "The strongest bonds, judged by their lengths, form separate HgC₂N₄H₄Cl₂ groups, and the shortest contact between those is N–H at 1.84 Å. Between atoms other than H it is N–N at 2.84 Å.", "The formation energy is relative to solid Hg, graphite, N₂ molecules, H₂ molecules and Cl₂ molecules.", "Another structure of this formula, one from the Materials Project in space group P1, lies 121 meV per atom below the crystal. That structure has a formation energy of −0.299 eV per atom and 13.3 Å³ per atom, and is listed with 13 atoms in its primitive cell. On its own mesh of k-points, that structure's gap is 3.1 eV in r²SCAN+rVV10. The Materials Project or the COD lists a sample in that space group.", "The relaxed crystal is itself among the listed phases, and the Materials Project or the COD lists a sample in its space group.", "No moments survive from a start with parallel spins.", "The band gap is direct, at Γ."]}, "run_times": {"relaxation_and_ground_state": ["The learned potential PET-MAD, first guess at the structure, which DFT may not use (52 atoms): 34 s on 4 vCPUs (AMD EPYC).", "r²SCAN+rVV10 single point, 3 runs (52 atoms): from 10 s (10 k-points) to 28 s (16 k-points, spin-polarised) on 16 vCPUs (Intel Xeon), summing to 53 s.", "r²SCAN+rVV10 relaxation, 4 runs (52 atoms): from 30 s (10 k-points, 7 steps) to 45 s (16 k-points, 15 steps) on 16 vCPUs (Intel Xeon), summing to 2.5 min.", "r²SCAN+rVV10 single point with band energies, 2 runs (52 atoms, 16 k-points): 18 s (bands at 5 k-points) and 36 s (bands at 46 k-points) on 16 vCPUs (Intel Xeon).", "r²SCAN+rVV10+SOC single point with band energies (52 atoms, 10 k-points, bands at 11 k-points): 29 s on 16 vCPUs (Intel Xeon).", "Together these used 79 vCPU-minutes."]}}